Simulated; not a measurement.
{"formula": "MoFe2Ni", "space_group": "P4/mmm", "property": "Bader charges", "method": {"name": "r²SCAN, with Bader's analysis of the density", "program": "our DFT code", "known_error": "In our tests on over 100 crystals, our DFT code's and VASP's mean charges of an element differed by 0.01 e in the median, and by about 0.3 e at most, in perchlorates, where our DFT code's match a calculation with all the electrons."}, "notes": ["A Bader charge is not an oxidation state: in a salt it's usually smaller, and in an alloy it also counts how the atoms share the space.", "Our own script averages the atoms' charges, and gives any maximum of the density on a bond between two like atoms of a non-metal or metalloid to those atoms.", "Electrons between the atoms, as in an electride, count as an atom's unless the density has a maximum there.", "The remaining notes are on the crystal's structure and ground state.", "r²SCAN puts the magnetic metals Cr, Fe and Co too low in energy beside many of their compounds, so one that has been made can seem unstable, most of all where that element is among its competing phases.", "r²SCAN can give a metal moments that are too large, or that the real one lacks, and can choose the wrong order."], "structure": {"cell": {"a": 3.596, "c": 3.697}, "sites": [["Mo", "1a", 0, 0, 0], ["Fe", "2e", 0, 0.5, 0.5], ["Ni", "1c", 0.5, 0.5, 0]], "relaxed_in": "r²SCAN", "starting_structure": "a calculated one from the Alexandria database"}, "values": {"mean_charges_e": {"Mo": 0.51, "Fe": -0.02, "Ni": -0.47}, "mean_basin_volumes_Å3": {"Mo": 13.6, "Fe": 11.2, "Ni": 11.8}}, "ground_state": {"method": "r²SCAN", "program": "our DFT code", "energy_above_hull_meV_per_atom": 257, "magnetic_order": "ferrimagnetic"}, "run_times": {"this_property": ["Our DFT code, r²SCAN single point with Bader charges (4 atoms, 4,356 k-points, spin-polarised): 2.0 min on 4 vCPUs (Intel Xeon)."]}}